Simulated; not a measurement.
{"formula": "AlRu2O6", "space_group": "P321", "property": "electric field gradients and quadrupole couplings", "method": {"name": "r²SCAN", "program": "dft", "known_error": "In our tests on 74 crystals, none a known magnet or with a U, 83 quadrupole couplings lay typically 10% from the measured ones, but small ones can be far off, and in four salts with nearly degenerate d orbitals Fe's Mössbauer splittings were mostly 1.6 to 3 times too large."}, "notes": ["The gradients are for atoms at rest. Vzz is the tensor's principal value of largest size. A coupling is the size of eQVzz/h, for the isotope's tabulated quadrupole moment Q (Stone, IAEA, INDC(NDS)-0833, 2021). A site's number counts its element's sites in the structure's order.", "The remaining notes are on the crystal's structure and ground state.", "Without a U, r²SCAN can turn an insulating oxide or halide with moments into a metal.", "r²SCAN can give a metal moments that are too large, or that the real one lacks, and can choose the wrong order."], "caution": "Some of these results are doubtful; see the notes after them.", "structure": {"cell": {"a": 8.418, "c": 4.316}, "sites": [["Al", "1a", 0, 0, 0], ["Al", "2d", "1/3", "2/3", 0.4921], ["Ru", "3e", 0.3466, 0, 0], ["Ru", "3f", 0.6806, 0, 0.5], ["O", "6g", 0.1031, 0.2174, 0.2305], ["O", "6g", 0.1169, 0.5702, 0.256], ["O", "6g", 0.2176, 0.4492, 0.7278]], "relaxed_in": "r²SCAN", "starting_structure": "a calculated one from the Alexandria database"}, "values": {"sites": {"Al1": {"Vzz_1e21_V_per_m2": 0.62, "asymmetry": 0.48, "Vzz_axis": "at 69° to its shortest bond (to O)", "isotope": "27Al", "quadrupole_coupling_size_MHz": 2.19, "highest_NQR_line_MHz": 0.631}, "Al2": {"Vzz_1e21_V_per_m2": 0.39, "asymmetry": 0.81, "Vzz_axis": "at 77° to its shortest bond (to O)", "isotope": "27Al", "quadrupole_coupling_size_MHz": 1.39, "highest_NQR_line_MHz": 0.38}, "Ru1": {"Vzz_1e21_V_per_m2": 10.4, "asymmetry": 0.21, "isotope": "101Ru", "quadrupole_coupling_size_MHz": 115, "highest_NQR_line_MHz": 34.3}, "Ru2": {"Vzz_1e21_V_per_m2": 6.95, "asymmetry": 0.43, "isotope": "101Ru", "quadrupole_coupling_size_MHz": 77.3, "highest_NQR_line_MHz": 22.4}, "O1": {"Vzz_1e21_V_per_m2": 7.36, "asymmetry": 0.74, "isotope": "17O", "quadrupole_coupling_size_MHz": 4.56, "highest_NQR_line_MHz": 1.26}, "O2": {"Vzz_1e21_V_per_m2": 7.24, "asymmetry": 0.73, "isotope": "17O", "quadrupole_coupling_size_MHz": 4.48, "highest_NQR_line_MHz": 1.24}, "O3": {"Vzz_1e21_V_per_m2": 7.17, "asymmetry": 0.69, "isotope": "17O", "quadrupole_coupling_size_MHz": 4.44, "highest_NQR_line_MHz": 1.23}}}, "ground_state": {"method": "r²SCAN", "program": "dft", "energy_above_hull_meV_per_atom": 23, "magnetic_order": "antiferromagnetic", "kind_of_order_is_decided_in_this_method": false}, "notes_on_the_results": {"notes": ["By Löwdin's projections, Al1's p orbital along the axis of Vzz holds 0.42 electrons, and the two across it 0.45 each on average; Al2's p orbital along the axis of Vzz holds 0.43 electrons, and the two across it 0.45 each on average. These counts move charge from anions to cations, so they compare only between sites with like neighbours, and to about 0.03 electron. In our tests an imbalance of under 0.2 electron followed the gradient poorly.", "At Ru1, Ru2, O1, O2 and O3, a coarser mesh of k-points may change the gradient by up to a quarter, or by 0.04 × 10²¹ V/m² where it is small.", "The gradients are those of the magnetic state, whose order, uneven filling of the orbitals or slight distortion can give a site a gradient or an asymmetry that the structure's symmetry forbids. Where it makes a site's atoms differ, the largest is given. Vzz runs from +4.3 to +10.4 at Ru1, from +2.49 to +6.95 at Ru2, from +6.34 to +7.36 at O1, from +6.42 to +7.24 at O2 and from +6.25 to +7.17 at O3. An NQR line leaves out the hyperfine field of that order, which would split it.", "Where the asymmetry is near 1, Vzz's sign and axis say little.", "The remaining notes are on the crystal's structure and ground state.", "The magnetic order is undecided, since the lowest states are too close to rank with confidence.", "In its magnetic order, a distortion strains the crystal by up to 0.7% and shifts atoms by up to 0.02 Å, which is averaged out in the structure that is given.", "The ground state leaves out spin–orbit coupling, which is strong on Ru, and can change or remove the moments, and with them the order and any gap."]}, "run_times": {"this_property": ["r²SCAN single point with electric field gradients, 2 runs (54 atoms, spin-polarised): 1.9 min (112 k-points) and 3.4 min (180 k-points) on 16 vCPUs (AMD EPYC).", "r²SCAN single point (54 atoms, 180 k-points, spin-polarised): 4.4 min on 16 vCPUs (AMD EPYC).", "Together these used 2.6 vCPU-hours."]}}